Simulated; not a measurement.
{"material": "amorphous SiO₂/largely crystalline HfO₂ with an oxide layer of 75% Lu and 25% Rb", "family": "dipole layers between amorphous silica and largely crystalline hafnia", "design": {"dopant": "Rb", "codopant": "Lu", "share": 75}, "added_cations_1e14_per_cm2": {"Lu": 5.44, "Rb": 1.81}, "method": "Learned potentials made this structure. NEP89 quenched the two films, and PET-MAD relaxed them, and then, with every mass set to 25 u, melted the middle of the stack at 5000 K, held it at 3200 K for 4.5 ps, cooled it to 1400 K in 9 ps and then to 100 K, and relaxed it. r²SCAN at 500 eV (PAW, Γ point, dipole correction) then relaxed it for up to 12 steps, towards 0.12 eV/Å. Atoms tagged 0 stayed where the potentials put them, and those tagged 2 moved as one body. The undoped stacks' and crystalline oxides' values were calculated beforehand in the DFT code, with the same PAW files. A threshold shift is the vacuum step of a blank, which is the same stack with a layer of HfO₂, less this stack's.", "check_against_measurements": "This method missed its check: for six elements, differences between mean shifts were 0.32 V off, where 0.25 was allowed and predicting no change gives 0.44. That supports a large change's direction, and not its size. The other quantities are unchecked. No measured shift was compared for Lu. No measured shift was compared for Rb.", "limits": "There is no silicon channel, gate metal or fixed charge, and the layer was put at the interface by hand. The potentials have no explicit long-range electrostatics. PET-MAD's energies favour large dipoles more than r²SCAN's do, so it probably exaggerates differences between layers. The slab's free faces can set its gap. The melt's height is fixed by an assumed volume for each oxide, which the added thickness mostly repeats.", "note": "This is one small glass. Its step scatters from glass to glass by 0.6 to 1.2 V, depending on the layer, so only the mean of many is a prediction. A state's shares are as the DFT code divides it among the atoms, and another division would give other shares.", "zero_of_the_shifts": "The blank only adds HfO₂ to HfO₂, which should shift nothing, yet its vacuum step lies 0.26 ± 0.05 V from that of the stack with no layer, for an unknown cause. So the zero of these shifts is unsure by about that much, and those from the blank were mostly more negative than the measured ones.", "threshold_shift_of_all_cells_V": {"mean": -0.663, "standard_error": 0.092, "cells": 127, "mean_from_the_stack_with_no_layer": -0.401}, "r2SCAN": {"vacuum_step_hafnia_less_silica_eV": -1.395, "slab_gap_eV": 2.68, "highest_filled_state_shares": {"Si": 0.06, "O": 0.93, "Hf": 0.0, "Lu": 0.0, "Rb": 0.01}, "lowest_empty_state_shares": {"Si": 0.0, "O": 0.45, "Hf": 0.54, "Lu": 0.0, "Rb": 0.0}, "threshold_shift_V": 0.128, "largest_force_left_eV_per_angstrom": 0.058, "dopants": {"Lu": {"effective_coordination_number": 5.16, "oxygen_bond_angstrom": 2.194, "share_of_its_oxygens_on_Si": 0.55, "share_of_its_oxygens_on_Hf": 0.62}, "Rb": {"effective_coordination_number": 4.83, "oxygen_bond_angstrom": 2.879, "share_of_its_oxygens_on_Si": 0.55, "share_of_its_oxygens_on_Hf": 0.45}}, "Si_O_Si_bridges": 40, "oxygens_on_one_Si": 16, "O_O_bonds": 0}, "structure_from_the_learned_potentials": {"cell_angstrom": [10.5, 10.5, 29.0], "elements": "Si O Si O O O O O O Si O O Si O O O Si O O O Si O O O Si O O O O O Si O Si Si Si Si Si Si O O O O O Si Si O O O Si O O Si O Si Si O O Si O Si O O O O Si O O O O O Si O O O O Hf O O O O Hf O O Hf O Hf Hf O O O O O Hf O Hf O Hf O Hf Hf Hf O Hf O Hf O Hf O Hf O O Hf O O Hf O Hf O O O O O O Hf Hf Hf Hf O O O O Hf O O O O O O O O O Hf O O O Lu O Lu O Lu O O Lu O Lu O O Rb Rb O O Lu", "tags": "110101100111101110000000111110101111000111001001001010011001101110010001122221121222121211112112111212122211222112112211121112211222222211112212111111111111111111", "positions_angstrom": [[10.246, 3.354, 13.525], [5.018, 0.711, 14.852], [9.562, 9.841, 6.482], [7.731, 9.849, 10.133], [8.583, 8.67, 5.874], [1.575, 1.203, 11.724], [9.256, 6.895, 12.274], [3.155, 3.699, 8.037], [9.185, 4.072, 5.777], [4.431, 4.097, 10.714], [0.831, 3.595, 12.323], [9.243, 4.69, 13.65], [6.845, 8.674, 9.541], [2.905, 9.26, 7.769], [3.134, 7.947, 10.068], [6.83, 7.01, 12.998], [3.671, 9.191, 9.207], [1.441, 1.63, 7.472], [7.373, 2.01, 5.956], [2.531, 6.176, 7.487], [7.741, 3.559, 6.408], [5.068, 5.57, 7.766], [2.299, 7.861, 5.546], [6.284, 1.317, 8.228], [9.749, 6.295, 13.748], [1.151, 2.992, 9.746], [7.807, 5.076, 11.171], [5.084, 4.607, 12.096], [5.51, 3.407, 9.718], [8.574, 0.166, 7.498], [2.688, 0.029, 11.554], [7.752, 3.458, 8.063], [2.497, 7.598, 11.545], [6.823, 2.586, 9.179], [4.962, 3.785, 13.565], [5.268, 0.732, 13.282], [7.122, 0.737, 6.971], [2.515, 6.272, 5.869], [0.587, 4.054, 7.492], [1.871, 9.173, 12.01], [0.666, 0.576, 15.099], [3.706, 5.321, 9.921], [2.121, 0.061, 5.568], [1.067, 1.28, 5.904], [3.951, 7.866, 14.209], [4.037, 5.784, 5.392], [10.129, 0.573, 5.569], [6.374, 4.139, 14.219], [3.575, 5.255, 8.321], [0.416, 9.106, 6.993], [6.661, 10.44, 12.913], [7.108, 8.424, 6.572], [3.594, 3.87, 14.328], [5.492, 5.781, 6.206], [1.964, 9.177, 6.443], [3.169, 0.022, 10.01], [3.985, 0.161, 12.484], [1.657, 3.068, 8.209], [7.347, 8.009, 8.132], [1.703, 2.765, 11.264], [7.076, 7.414, 10.508], [6.373, 9.893, 6.413], [5.284, 9.085, 9.211], [3.275, 3.06, 11.18], [7.698, 6.567, 11.721], [0.985, 2.749, 5.194], [1.237, 5.369, 5.321], [7.62, 2.201, 10.542], [6.233, 7.219, 5.94], [6.572, 4.59, 5.88], [0.334, 4.105, 5.892], [3.714, 7.49, 12.656], [5.451, 2.295, 12.841], [2.205, 8.201, 21.985], [0.442, 3.268, 23.8], [3.954, 7.087, 22.272], [5.7, 5.681, 21.786], [2.147, 8.595, 18.68], [3.623, 1.731, 20.077], [7.458, 0.461, 23.737], [2.514, 8.025, 16.706], [3.95, 3.272, 23.798], [0.448, 0.459, 23.743], [3.948, 1.836, 22.274], [2.878, 8.992, 14.785], [0.454, 7.084, 22.278], [9.28, 2.733, 19.434], [7.446, 3.27, 23.796], [8.058, 4.309, 19.593], [1.974, 3.396, 17.173], [4.606, 8.513, 17.318], [5.447, 0.857, 17.505], [9.196, 4.42, 23.373], [9.096, 6.51, 17.742], [5.364, 4.775, 19.758], [2.192, 0.424, 21.788], [7.518, 8.605, 13.954], [1.909, 1.026, 18.108], [5.606, 9.919, 16.208], [2.196, 4.419, 23.374], [2.422, 10.337, 19.637], [5.698, 2.952, 21.978], [9.218, 5.954, 19.56], [3.946, 5.711, 23.74], [0.444, 1.834, 22.271], [3.96, 8.52, 23.8], [5.43, 8.056, 19.124], [9.588, 2.233, 17.569], [5.699, 4.421, 23.368], [7.454, 8.52, 23.798], [5.704, 8.204, 21.977], [2.058, 3.005, 19.14], [0.524, 1.818, 20.173], [9.197, 5.68, 21.793], [5.61, 1.067, 19.393], [9.593, 9.534, 18.695], [9.207, 9.672, 23.369], [9.208, 8.202, 21.985], [5.762, 3.052, 19.042], [4.296, 9.808, 19.713], [9.172, 9.558, 13.21], [0.459, 8.517, 23.806], [0.674, 8.527, 16.13], [0.739, 1.876, 16.5], [8.426, 9.59, 20.117], [7.449, 1.836, 22.267], [5.707, 9.669, 23.368], [7.685, 7.487, 20.166], [5.86, 6.152, 18.502], [5.701, 0.427, 21.786], [7.445, 5.713, 23.745], [7.454, 7.087, 22.273], [3.951, 0.461, 23.742], [2.195, 2.948, 21.988], [9.202, 0.427, 21.782], [2.19, 5.676, 21.79], [0.311, 4.309, 19.405], [2.082, 6.211, 17.318], [3.378, 4.482, 19.533], [0.3, 7.038, 20.228], [0.448, 5.709, 23.75], [2.205, 9.67, 23.374], [6.734, 9.655, 19.108], [9.196, 2.954, 21.98], [5.418, 8.516, 14.54], [9.265, 8.349, 16.886], [4.059, 7.027, 20.203], [7.473, 3.553, 12.455], [1.418, 6.508, 11.479], [2.126, 6.352, 19.442], [7.508, 9.338, 15.921], [3.558, 6.687, 15.266], [8.393, 0.44, 11.736], [0.756, 6.278, 14.276], [0.737, 9.306, 14.118], [0.507, 3.307, 14.953], [9.162, 2.252, 13.0], [10.162, 5.971, 9.585], [7.366, 4.566, 16.583], [8.888, 7.252, 14.809], [7.708, 1.382, 20.092], [2.144, 4.962, 15.444]]}, "structure_after_r2SCAN": {"cell_angstrom": [10.5, 10.5, 29.0], "elements": "Si O Si O O O O O O Si O O Si O O O Si O O O Si O O O Si O O O O O Si O Si Si Si Si Si Si O O O O O Si Si O O O Si O O Si O Si Si O O Si O Si O O O O Si O O O O O Si O O O O Hf O O O O Hf O O Hf O Hf Hf O O O O O Hf O Hf O Hf O Hf Hf Hf O Hf O Hf O Hf O Hf O O Hf O O Hf O Hf O O O O O O Hf Hf Hf Hf O O O O Hf O O O O O O O O O Hf O O O Lu O Lu O Lu O O Lu O Lu O O Rb Rb O O Lu", "tags": "110101100111101110000000111110101111000111001001001010011001101110010001122221121222121211112112111212122211222112112211121112211222222211112212111111111111111111", "positions_angstrom": [[10.082, 3.284, 13.45], [4.933, 0.574, 14.831], [9.562, 9.841, 6.482], [7.706, 9.849, 10.07], [8.583, 8.67, 5.874], [1.443, 1.153, 11.667], [9.109, 6.831, 12.215], [3.155, 3.699, 8.037], [9.185, 4.072, 5.777], [4.355, 4.038, 10.696], [0.706, 3.532, 12.291], [9.074, 4.614, 13.542], [6.792, 8.684, 9.513], [2.905, 9.26, 7.769], [3.115, 7.925, 10.054], [6.673, 6.886, 12.957], [3.638, 9.183, 9.21], [1.441, 1.63, 7.472], [7.373, 2.01, 5.956], [2.531, 6.176, 7.487], [7.741, 3.559, 6.408], [5.068, 5.57, 7.766], [2.299, 7.861, 5.546], [6.284, 1.317, 8.228], [9.576, 6.212, 13.682], [1.091, 2.983, 9.72], [7.635, 5.05, 11.071], [4.995, 4.499, 12.1], [5.444, 3.364, 9.697], [8.574, 0.166, 7.498], [2.54, -0.036, 11.525], [7.752, 3.458, 8.063], [2.349, 7.539, 11.454], [6.79, 2.59, 9.166], [4.818, 3.643, 13.549], [5.111, 0.611, 13.252], [7.122, 0.737, 6.971], [2.515, 6.272, 5.869], [0.587, 4.054, 7.492], [1.701, 9.103, 11.923], [0.511, 0.498, 14.971], [3.684, 5.304, 9.924], [2.121, 0.061, 5.568], [1.067, 1.28, 5.904], [3.722, 7.726, 14.177], [4.037, 5.784, 5.392], [10.129, 0.573, 5.569], [6.22, 3.998, 14.216], [3.575, 5.255, 8.321], [0.416, 9.106, 6.993], [6.466, 10.286, 12.827], [7.108, 8.424, 6.572], [3.426, 3.714, 14.276], [5.492, 5.781, 6.206], [1.964, 9.177, 6.443], [3.104, 0.0, 10.012], [3.783, 0.057, 12.525], [1.657, 3.068, 8.209], [7.347, 8.009, 8.132], [1.607, 2.718, 11.238], [6.938, 7.444, 10.51], [6.373, 9.893, 6.413], [5.247, 9.113, 9.172], [3.181, 3.014, 11.154], [7.553, 6.523, 11.662], [0.985, 2.749, 5.194], [1.237, 5.369, 5.321], [7.56, 2.192, 10.536], [6.233, 7.219, 5.94], [6.572, 4.59, 5.88], [0.334, 4.105, 5.892], [3.499, 7.375, 12.623], [5.311, 2.166, 12.806], [1.799, 7.967, 21.918], [0.036, 3.033, 23.733], [3.548, 6.853, 22.204], [5.293, 5.446, 21.719], [1.792, 8.401, 18.611], [3.218, 1.523, 20.025], [7.052, 0.226, 23.67], [2.219, 7.859, 16.638], [3.544, 3.037, 23.731], [0.042, 0.224, 23.676], [3.542, 1.602, 22.206], [2.654, 8.849, 14.761], [0.048, 6.85, 22.211], [8.913, 2.494, 19.352], [7.04, 3.036, 23.729], [7.703, 4.065, 19.513], [1.683, 3.232, 17.122], [4.276, 8.341, 17.253], [5.052, 0.677, 17.462], [8.79, 4.186, 23.306], [8.752, 6.281, 17.669], [4.928, 4.597, 19.695], [1.786, 0.19, 21.721], [7.298, 8.498, 13.913], [1.531, 0.845, 18.029], [5.364, 9.734, 16.192], [1.79, 4.185, 23.306], [2.024, 10.156, 19.558], [5.292, 2.718, 21.911], [8.818, 5.725, 19.488], [3.54, 5.477, 23.672], [0.038, 1.6, 22.204], [3.554, 8.285, 23.733], [5.034, 7.856, 19.061], [9.282, 2.049, 17.489], [5.293, 4.187, 23.3], [7.047, 8.286, 23.731], [5.298, 7.97, 21.909], [1.671, 2.818, 19.08], [0.135, 1.573, 20.113], [8.791, 5.446, 21.725], [5.213, 0.875, 19.334], [9.229, 9.31, 18.673], [8.801, 9.438, 23.302], [8.801, 7.968, 21.918], [5.344, 2.869, 19.017], [3.904, 9.617, 19.637], [8.962, 9.468, 13.201], [0.052, 8.283, 23.738], [0.397, 8.447, 16.07], [0.453, 1.745, 16.412], [8.025, 9.36, 20.051], [7.043, 1.602, 22.2], [5.301, 9.435, 23.301], [7.286, 7.249, 20.101], [5.462, 5.949, 18.432], [5.295, 0.193, 21.719], [7.039, 5.478, 23.678], [7.048, 6.853, 22.205], [3.544, 0.226, 23.674], [1.789, 2.714, 21.921], [8.796, 0.193, 21.714], [1.784, 5.442, 21.723], [-0.061, 4.079, 19.349], [1.761, 6.045, 17.234], [2.96, 4.295, 19.474], [-0.108, 6.824, 20.163], [0.042, 5.475, 23.683], [1.799, 9.435, 23.306], [6.357, 9.428, 19.002], [8.79, 2.72, 21.913], [5.193, 8.37, 14.507], [8.999, 8.127, 16.819], [3.664, 6.807, 20.139], [7.314, 3.538, 12.395], [1.262, 6.466, 11.292], [1.727, 6.172, 19.357], [7.272, 9.175, 15.898], [3.326, 6.534, 15.214], [8.248, 0.39, 11.748], [0.583, 6.179, 14.205], [0.523, 9.199, 14.054], [0.288, 3.223, 14.899], [9.006, 2.178, 12.953], [9.954, 5.894, 9.481], [6.986, 4.216, 16.646], [8.7, 7.142, 14.747], [7.318, 1.159, 20.014], [1.937, 4.802, 15.384]]}, "run_times": ["melt and quench of 2 cells with the learned potential PET-MAD, 64 runs (162 atoms): 2,003 to 5,338 s each on 4 vCPUs (AMD EPYC, Intel Xeon).", "r²SCAN relaxation, 128 runs (162 atoms): 145 to 901 s each on 16 vCPUs (AMD EPYC, Intel Xeon).", "HSE06 single point, 4 runs (162 atoms): 586 to 920 s each on 16 vCPUs (AMD EPYC, Intel Xeon)."]}